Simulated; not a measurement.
{"formula": "Li4Ca2MgSi2N6", "space_group": "C2/m", "property": "doping limits", "method": {"name": "r²SCAN supercells of the charged native defects, at one k-point, corrected for their size, and set against HSE06's band edges", "program": "VASP 6.6.1, with our DFT code for the band edges and the permittivity, and pydefect 0.10.1 for the correction", "known_error": "Where two crystals' limits differed by 0.75 eV or more, the one with the lower value had reached the higher measured carrier density in 26 of 26 p-type pairs, mostly against three oxides, and 36 of 47 n-type ones, and in wide gaps the limits can be too hopeful by 0.7 eV or more."}, "notes": ["A limit is the Fermi level at which the first of these native defects costs nothing, and says nothing of whether a dopant dissolves or is shallow.", "The remaining notes are on the crystal's structure and ground state.", "The gap in r²SCAN is typically 20 to 30% too narrow, by our tests."], "values": {"host_band_gap_eV": 4.59, "p_type_limit_above_valence_band_eV": 1.26, "n_type_limit_below_conduction_band_eV": 1.67, "growth_for_these_limits": "the best for each doping"}, "structure": {"cell": {"a": 5.876, "b": 9.774, "c": 5.597, "beta": 94.88}, "sites": [["Li", "8j", 0.1611, 0.1711, 0.6244], ["Ca", "4g", 0, 0.3221, 0], ["Mg", "2a", 0, 0, 0], ["Si", "4i", 0.3213, 0, 0.3674], ["N", "4i", 0.378, 0, 0.6873], ["N", "8j", 0.1776, 0.1442, 0.2521]], "relaxed_in": "r²SCAN", "starting_structure": "a calculated one from the Materials Project"}, "ground_state": {"method": "r²SCAN", "program": "our DFT code", "energy_above_hull_meV_per_atom": 0, "magnetic_order": "none"}, "notes_on_the_results": {"notes": ["The limits are from vacancies of Li, Ca, Mg, Si and N; the vacancy of a whole Si₂N₆ ion; interstitial Li, Ca, Mg, Si and N; the antisites N on Li, N on Ca, N on Mg, N on Si, Li on N, Ca on N, Ca on Li, Mg on N, Mg on Li, Si on N, Si on Li, Si on Ca, Si on Mg, Li on Ca, Li on Mg, Li on Si and Mg on Si. Net charges are in brackets, with any spin. With its electrons paired, each is taken at its usual charges, or, if it has none, at growing charges of both signs, up to one that is too great for it, and beyond 4 only as far as its ions' full charges lead. Unpaired electrons are tried where one of those states has a level for them. A listed state needn't be the defect's stable one anywhere in the gap, and at a high charge may include carriers that the host traps beside it. No molecular ion was calculated as an interstitial. The supercell has 90 atoms, and its images lie 9.8 Å apart. There, at one mean-value k-point, away from Γ, VASP relaxed 247 defect structures with PBEsol, and then, with r²SCAN, each defect's best at each charge that it held. A relaxation stops, often at its first step in the second functional, once it is predicted to gain under 4 meV more in the first or 8 meV in the second, and that gain is counted. One that runs out of steps may have up to 50 meV left. The size correction (after Kumagai and Oba) uses a static permittivity of 10 to 31 by axis.", "Aligned by the mean electrostatic potential, HSE06's valence-band top lies 0.61 eV below r²SCAN's, and its conduction-band bottom 0.18 eV above r²SCAN's, whose gap is 3.80 eV with the supercell's settings. The chemical potentials are bounded by the crystal's competing phases, calculated in our DFT code with r²SCAN at 0 K, and by N₂ at 1000 K and 1 bar, with free energies from CODATA and the NIST-JANAF tables. Any lower form of its own formula is ignored.", "p-type limit: 1.26 eV, counted from the valence-band top into the gap. With the Fermi level there, Mg on Li (+) costs nothing. This is in the growth that favours p-type doping most, with chemical potentials, counted from the elements at 0 K, of −0.48 eV for Li, −1.38 eV for Ca, −1.08 eV for Mg, −2.57 eV for Si and −1.03 eV for N, in equilibrium with N₂ gas at 1000 K and 1 bar, solid Li₂SiN₂ from our own calculations, solid Li₅SiN₃ from our own calculations and solid Li₄Ca₃Si₂N₆ from the Materials Project. The limit depends on how stable solid Li₂SiN₂ and solid Li₅SiN₃ really are, for which only a predicted structure was used.", "In that growth, with the Fermi level at the valence-band top, the formation energies, in the order in which the donors would pin it, are −1.26 eV for Mg on Li (+), −1.13 eV for interstitial Li (+), −2.28 eV for Si on Li (3+), −0.90 eV for interstitial Mg (2+), −1.17 eV for Li on N (3+, spin 1/2), −1.39 eV for Li on N (4+), −0.96 eV for the N vacancy (3+), −0.51 eV for the N vacancy (2+, spin 1/2), −0.94 eV for Ca on N (4+, spin 1/2), −0.69 eV for Mg on N (3+), −0.92 eV for Mg on N (4+, spin 1/2), −0.45 eV for Li on N (2+), −0.39 eV for Si on Ca (2+), −0.88 eV for Ca on N (5+), −0.16 eV for Ca on Li (+), −0.44 eV for Ca on N (3+), −0.63 eV for Mg on N (5+), −0.47 eV for Si on N (5+), −0.08 eV for interstitial Si (4+), 0.07 eV for the Si₂N₆ vacancy (7+, spin 1/2), 0.09 eV for Si on Mg (2+), 0.10 eV for interstitial Ca (2+), 0.54 eV for the Si₂N₆ vacancy (8+, spin 1), 2.12 eV for the Si₂N₆ vacancy (9+, spin 1/2), 1.12 eV for Si on N (4+, spin 1/2), 0.89 eV for interstitial Si (3+, spin 1/2), 4.32 eV for the Si₂N₆ vacancy (10+), 0.49 eV for the N vacancy (+), 1.19 eV for Si on Li (2+, spin 1/2), 1.89 eV for interstitial N (3+), 2.68 eV for Si on N (3+), 1.96 eV for interstitial N (2+, spin 1/2), 2.11 eV for Mg on N (2+, spin 1/2), 2.43 eV for Ca on N (2+, spin 1/2), 2.81 eV for N on Li (2+), 4.54 eV for Si on N (2+, spin 1/2), 4.93 eV for N on Si (2+, spin 1/2), 2.50 eV for interstitial N (+, spin 1), 2.75 eV for interstitial Mg (+, spin 1/2), 2.88 eV for Li on N (+, spin 1/2), 2.89 eV for Si on Mg (+, spin 1/2), 3.16 eV for Si on Ca (+, spin 1/2), 3.31 eV for interstitial Ca (+, spin 1/2), 4.18 eV for N on Li (+, spin 1/2), 5.08 eV for N on Mg (+), 5.26 eV for N on Si (+), 5.27 eV for Mg on N (+), 5.37 eV for N on Ca (+), 5.90 eV for Ca on N (+) and 6.28 eV for Si on N (+). Where a defect costs more at a greater charge, by these energies it never takes that charge with the Fermi level in the gap. Mg on Li (+) has 4 N at 2.09 to 2.13 Å, 2 Li at 2.40 to 2.55 Å and 1 Si at 2.54 Å, where Li had 4 N at 2.11 to 2.18 Å, 2 Li at 2.25 to 2.38 Å and 1 Si at 2.45 Å.", "n-type limit: 1.67 eV, counted from the conduction-band bottom into the gap. With the Fermi level there, Li on Mg (−) costs nothing. This is in the growth that favours n-type doping most, with chemical potentials, counted from the elements at 0 K, of −0.19 eV for Li, −0.52 eV for Ca, −0.16 eV for Mg, −0.83 eV for Si and −2.24 eV for N, in equilibrium with solid CaMg₃SiN₄ from the Materials Project, solid CaMgSi from the Materials Project, solid MgSiN₂ from the Materials Project and solid LiCa₃Si₂N₅ from the Materials Project.", "In that growth, with the Fermi level at the conduction-band bottom, the formation energies, in the order in which the acceptors would pin it, are −1.67 eV for Li on Mg (−), −1.41 eV for the Li vacancy (−), −1.32 eV for Li on Ca (−), −2.12 eV for Mg on Si (2−), −3.08 eV for Li on Si (3−), −1.90 eV for the Ca vacancy (2−), −1.65 eV for the Mg vacancy (2−), −2.66 eV for the Si vacancy (4−), −0.69 eV for Li on Si (2−, spin 1/2), −0.83 eV for the Si vacancy (3−, spin 1/2), −0.37 eV for N on Ca (5−), −0.08 eV for N on Si (5−), 0.08 eV for interstitial N (3−), 0.27 eV for N on Mg (5−), 0.21 eV for N on Ca (3−), 0.33 eV for N on Li (4−), 0.46 eV for N on Mg (4−, spin 1/2), 0.74 eV for N on Si (4−, spin 1/2), 0.96 eV for the N vacancy (4−, spin 1/2), 0.80 eV for N on Mg (3−), 1.00 eV for N on Li (3−, spin 1/2), 1.15 eV for the N vacancy (3−), 1.32 eV for N on Li (2−), 1.55 eV for the N vacancy (2−, spin 1/2), 2.97 eV for N on Si (3−), 1.03 eV for Mg on Si (−, spin 1/2), 2.11 eV for N on Ca (2−, spin 1/2), 2.24 eV for interstitial N (2−, spin 1/2), 2.25 eV for N on Mg (2−, spin 1/2), 4.86 eV for Li on N (4−), 4.13 eV for Li on N (3−, spin 1/2), 1.42 eV for the Mg vacancy (−, spin 1/2), 1.77 eV for the N vacancy (−), 3.64 eV for N on Si (2−, spin 1/2), 3.87 eV for Li on N (2−, spin 1), 6.43 eV for Mg on N (3−), 2.33 eV for the Ca vacancy (−, spin 1/2), 2.44 eV for interstitial N (−), 7.62 eV for Ca on N (3−), 2.54 eV for Si on N (−), 5.95 eV for Mg on N (2−, spin 1/2), 6.72 eV for Ca on N (2−, spin 1/2), 3.57 eV for N on Li (−, spin 1/2), 4.27 eV for Li on N (−, spin 1/2), 4.72 eV for N on Ca (−, spin 1), 4.73 eV for N on Mg (−, spin 1), 5.20 eV for N on Si (−), 6.08 eV for Mg on N (−) and 7.32 eV for Ca on N (−, spin 1). Where a defect costs more at a greater charge, by these energies it never takes that charge with the Fermi level in the gap. For N on Ca (4−), a lower form of Ca on N (−, spin 1), a lower form of Ca on N (3−) and a lower form of Mg on N (3−) there is only a rough estimate from PBEsol, by which each would pin the Fermi level later. Li on Mg (−) has 4 N at 2.26 Å and 2 Si at 2.64 Å, where Mg had 4 N at 2.19 Å and 2 Si at 2.67 Å.", "HSE06 often falls short in a gap this wide. DD-RSH-CAM, a hybrid whose exact exchange follows the crystal's screening in r²SCAN, puts the band edges 5.5 eV apart, by our DFT code and without spin–orbit coupling. With its edges in place of HSE06's, the same defects would give a p-type limit of 1.79 eV and an n-type limit of 2.10 eV. In our tests on four oxides and nitrides, published n-type limits lay within about 0.2 eV of DD-RSH-CAM's, and three p-type ones between the two hybrids'.", "N on Li (4+), N on Li (3+), N on Ca (3+), N on Ca (2+), N on Mg (3+), N on Mg (2+), N on Si (3+), Si on N (7+) and Si on N (6+) are left out, since each doesn't hold that charge here, and takes electrons from the valence band or from distant atoms. N on Si (7−), N on Si (6−), Si on N (3−) and Si on N (2−) are left out, since each doesn't hold that charge here, and gives electrons to the conduction band or to distant atoms. Whether a defect holds a charge was tested only in PBEsol or r²SCAN, so a state that is left out might be held with the Fermi level between r²SCAN's band edge and HSE06's. A hole or an electron in a wide orbital that is made of a band's own states is taken to move with that band's edge from r²SCAN to HSE06. The formation energies above include that change, which is 1.22 eV for the Si₂N₆ vacancy (10+), 0.61 eV for the Si₂N₆ vacancy (9+, spin 1/2) and 0.61 eV for the Ca vacancy (−, spin 1/2)."]}, "run_times": {"this_property": ["Our DFT code, r²SCAN single point (15 atoms, 60 k-points): 8 s on 4 vCPUs (AMD EPYC).", "Our DFT code, HSE06 single point with band energies (15 atoms, 36 k-points, bands at 5 k-points): 34 s on 16 vCPUs (AMD EPYC).", "Our DFT code, r²SCAN single point with band energies (15 atoms, 126 k-points, bands at 4 k-points): 12 s on 4 vCPUs (AMD EPYC).", "Our DFT code, r²SCAN DFPT Γ-point phonons, permittivity and Born charges with their ground state (15 atoms, 60 k-points, further k-points of its own for the field's response): 26 s on 16 vCPUs (AMD EPYC).", "Our DFT code, r²SCAN DFPT Γ-point phonons with their ground state (15 atoms, 240 k-points): 39 s on 16 vCPUs (AMD EPYC).", "pydefect, finite-size charge corrections, 353 runs: 2 to 4 s each on 4 vCPUs, summing to 13 min.", "Our DFT code, r²SCAN DFPT permittivity and Born charges with their ground state (15 atoms, 60 k-points, further k-points of its own for the field's response): 10 s on 16 vCPUs (AMD EPYC).", "Our DFT code, RPA@r²SCAN dielectric matrix at one q-point with its ground state (15 atoms, 3 k-points, 668 empty bands, 150 eV screening cutoff): 7 s on 16 vCPUs (AMD EPYC).", "Our DFT code, DD-RSH-CAM single point (15 atoms, 36 k-points): 26 s on 16 vCPUs (AMD EPYC).", "Our DFT code, DD-RSH-CAM's screened stand-in single point with band energies (15 atoms, 36 k-points, bands at 5 k-points): 42 s on 16 vCPUs (AMD EPYC).", "Its runs, timed or not, include those on the perfect crystal, and any on an element, but not those behind its hull of competing phases."]}}